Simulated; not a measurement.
{"formula": "Mo2Pd6Ag", "space_group": "P-6m2", "property": "optical response and colour of a metal", "method": {"name": "r²SCAN", "program": "dft", "known_error": "In our tests on 21 metals, its reflectance near 633 nm missed the measured one by 4 percentage points in the median, but by 19 to 28 in copper, TiN and AuAl₂, and in an earlier test by 38 in VN."}, "notes": ["The spectrum is that of independent particles, without local fields or spin–orbit coupling. The free electrons' damping isn't calculated, but taken as 0.1 eV. The transitions between bands are smeared by 0.1 eV, and their lifetimes, which would smooth peaks and dips, are left out.", "A reflectance is a flat surface's at normal incidence, and the colour is that of its mirror reflection in daylight. They and ε are means over polarisations. The film is free-standing and has that mean ε, and the sunlight is AM1.5G. The sphere is far smaller than the wavelength, and a value for a range is a mean over photon energy.", "The lowest plasmon is taken as the first energy at which ε₁ rises through zero with an ε₂ under 2, or under 5 if that zero is sharp. The strongest peak of energy loss can lie far higher. Over 8 eV ε₁ often grazes zero, so the plasmon can be many eV wide, and another zero could have counted. Its energy hasn't been tested against measurement."], "values": {"unscreened_plasma_energy_of_free_electrons_eV": 5.68, "least_unscreened_plasma_energy_over_polarisations_eV": 3.35, "polarisation_of_plasmon_and_onset": "across c", "lowest_plasmon_eV": 9.52, "interband_onset_eV": null, "reflectance_percent": {"450 nm": 61, "550 nm": 61, "633 nm": 62, "650 nm": 63}, "permittivity_at_633_nm": {"ε1": -6.1, "ε2": 25}, "interband_ε2": {"0.5 eV": 123, "0.75 eV": 60, "1 eV": 43, "1.25 eV": 34, "1.5 eV": 29, "2 eV": 24, "3 eV": 16, "5 eV": 7.4}, "plasmonic_quality_−ε1/ε2_at_633_nm": 0.25, "colour_CIELAB": {"L*": 83, "a*": 0, "b*": 0, "C*": 1}, "sunlight_absorbed_by_an_opaque_piece_percent": 32, "daylight_through_a_10_nm_film_percent": 18, "width_of_hyperbolic_range_eV": 0.0, "absorption_of_a_small_sphere_in_water_um2_per_um3": {"400 to 700 nm": 13, "700 to 1350 nm": 3.9}, "mean_interband_ε2_from_800_to_2500_nm": 51}, "structure": {"cell": {"a": 2.788, "c": 20.611}, "sites": [["Mo", "2g", 0, 0, 0.3301], ["Pd", "2g", 0, 0, 0.1138], ["Pd", "2h", "1/3", "2/3", 0.2258], ["Pd", "2h", "1/3", "2/3", 0.4357], ["Ag", "1c", "1/3", "2/3", 0]], "relaxed_in": "r²SCAN", "starting_structure": "a calculated one from the Alexandria database"}, "ground_state": {"method": "r²SCAN", "program": "dft", "energy_above_hull_meV_per_atom": 71, "magnetic_order": "none"}, "notes_on_the_results": {"notes": ["The free electrons' plasma energy is 5.68 eV (6.5 across c and 3.3 along c). The plasmon is given for light polarised across c, where the crystal conducts best. With the transitions between bands, the lowest plasmon lies at 9.52 eV, where that polarisation's ε₁ rises through zero and ε₂, with the free electrons' part, is 1.7.", "For light polarised across c, the ε₂ of the transitions between bands is already over 1 at 0.3 eV, the lowest energy that is looked at, so no onset is given. A clear window, in which it stays under 1 just above the plasmon, is looked for only where the plasmon lies under 5 eV.", "The absorption of a small sphere of it in water has no strong, clear peak between 0.5 and 5 eV, but rises to 68 μm² per μm³ by 5 eV. The sphere's plasmon needs ε₁ near −3.5 and a small ε₂.", "From 0.3 eV, the lowest energy that is looked at, to 0.44 eV, ε₁ is negative for one polarisation and positive for another. But to count as hyperbolic it has to be larger in size than ε₂ in both, and no such range is 0.05 eV wide. Within that stretch it comes nearest at 0.32 eV, where ε is −353 + 181i across c and 80 + 249i along c."]}, "run_times": {"this_property": ["r²SCAN single point with independent-particle optics (9 atoms, 768 k-points, 168 bands, k·p interpolation between the k-points): 4.9 min on 4 vCPUs (Intel Xeon)."]}}